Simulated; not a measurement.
{"formula": "Ba7SrAu3", "space_group": "Cm", "property": "magnetic ground state among collinear orders", "method": {"name": "r²SCAN+rVV10", "program": "dft", "known_error": "On metals with no moment on V to Ni or in an f shell in our tests, it told rightly whether a magnet has a net moment or is an antiferromagnet in 4 of 7, gave moments to 7 of 18 that have no magnetic order, and made weak magnets' moments several times too large. Its competing phases and elements may have used any of our builds. Put on one zero, their energies agreed within 0.13 meV per atom in nine of ten, but about one magnetic run in fifty ended in another state."}, "notes": ["The values with spin–orbit coupling rest on a further run, with no atom moved and the spins started along c. All the others leave it out.", "The polarisation is averaged over about 0.1 eV."], "caution": "Some of these results are doubtful; see the notes after them.", "structure": {"cell": {"a": 15.038, "b": 9.28, "c": 10.989, "beta": 133.14}, "sites": [["Ba", "2a", 0, 0, 0], ["Ba", "2a", 0.0963, 0, 0.6775], ["Ba", "2a", 0.5013, 0, 0.0038], ["Ba", "4b", 0.2588, 0.2548, 0.5105], ["Ba", "4b", 0.3434, 0.2443, 0.1706], ["Sr", "2a", 0.6007, 0, 0.6715], ["Au", "2a", 0.5513, 0, 0.3432], ["Au", "4b", 0.2961, 0.2523, 0.8367]], "relaxed_in": "r²SCAN+rVV10", "starting_structure": "a calculated one from the Alexandria database"}, "values": {"magnetic_order": "ferromagnetic", "kind_of_order_is_decided_in_this_method": false, "net_moment_μB_per_formula_unit": 0.56, "magnetisation_T": 0.012, "spin_polarisation_at_fermi_level_percent": 3, "with_spin_orbit": {"net_spin_moment_μB_per_formula_unit": 0.6}, "without_it_on_the_same_k_points": {"net_spin_moment_μB_per_formula_unit": 0.51}, "list_of_orders": [{"order": "parallel spins", "energy_meV_per_magnetic_atom": 0}, {"order": "no moments", "energy_meV_per_magnetic_atom": 20}]}, "ground_state": {"method": "r²SCAN+rVV10", "program": "dft", "energy_above_hull_meV_per_atom": 19}, "notes_on_the_results": {"notes": ["By their coarse meshes of k-points, the list's energies can be several meV off.", "The magnetic order is undecided, since no order with opposed spins was tried. The values are for parallel spins. The moment lies between the atoms. DFT often gives a metal weak moments that the real one lacks, so this one's may not be real.", "This is the lowest state found from two collinear starts. The list's distances and energies, per Au, are from rougher runs with fewer k-points, on the structure relaxed from parallel spins. With the two compared states relaxed and with the full k-points, the best other state lies 19.4 meV per Au higher. Most of the moment lies outside the spheres of the atoms that count as magnetic, so these energies aren't couplings between those atoms' spins."]}}